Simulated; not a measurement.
{"formula": "LuScS2Cl2", "space_group": "Pmm2", "property": "relaxed structure and formation energy", "method": {"name": "r²SCAN+rVV10", "program": "dft", "known_error": "On layered crystals in our tests, it missed measured formation enthalpies by 0.08 eV per atom and volumes by 1.9% on average. Its competing phases and elements may have used any of our builds. Put on one zero, their energies agreed within 0.13 meV per atom in nine of ten, but about one magnetic run in fifty ended in another state."}, "notes": ["The hull is built from a list of measured and predicted phases of these elements, in the same method. Most of those were relaxed by a learned potential and then loosely by DFT, which in a few left the potential's cell as it was.", "In our tests the cohesive energies of 22 transition metals missed by 0.4 eV per atom on average, and a compound carries its elements' errors in proportion.", "A label such as S1 counts that element's sites, in the structure's order.", "Our list of phases has no other structure of this formula, so none was compared.", "The gap in r²SCAN+rVV10 is typically 20 to 30% too narrow, by our tests."], "values": {"formation_energy_eV_per_atom": -2.402, "energy_above_hull_meV_per_atom": 13, "cohesive_energy_eV_per_atom": 5.33, "band_gap_eV": 2.44, "gap_is_direct": false, "least_direct_gap_eV": 2.52, "density_g_per_cm3": 4.08, "volume_Å3_per_atom": 24.08, "magnetic_order": "none", "dimensions_of_bonding": 2, "is_polar": true, "nearest_neighbours_Å": {"Sc–Cl": 2.51, "Lu–Cl": 2.58, "Sc–S": 2.59}, "neighbours": {"Lu": "2 Cl at 2.58 Å and 4 S (2 at 2.61 and 2 at 2.66 Å) [LuCl₂S₄ octahedron, angles 84 to 96°]", "Sc": "2 Cl at 2.51 Å and 4 S (2 at 2.59 and 2 at 2.60 Å) [ScCl₂S₄ octahedron, angles 85 to 97°]", "S1": "2 Sc at 2.59 Å and 2 Lu at 2.61 Å", "S2": "2 Sc at 2.60 Å and 2 Lu at 2.66 Å", "Cl1": "2 Sc at 2.51 Å (97° apart)", "Cl2": "2 Lu at 2.58 Å (94° apart)"}, "shortest_distances_of_other_pairs_Å": {"Lu–Lu": 3.77, "Sc–Sc": 3.77, "Lu–Sc": 3.86}, "lowest_mixture_of_other_formulas": [{"formula": "Sc2S3", "space_group": "Fddd", "share_of_atoms": 0.417, "formation_energy_eV_per_atom": -2.215, "structure_is_from": "the Materials Project"}, {"formula": "LuCl3", "space_group": "R-3", "share_of_atoms": 0.333, "formation_energy_eV_per_atom": -2.621, "structure_is_by_analogy": true}, {"formula": "LuSCl", "space_group": "Pmmn", "share_of_atoms": 0.25, "formation_energy_eV_per_atom": -2.473, "structure_is_from": "Alexandria"}], "energy_above_that_mixture_meV_per_atom": 13}, "structure": {"cell": {"a": 3.766, "b": 5.176, "c": 7.411}, "sites": [["Lu", "1a", 0, 0, 0], ["Sc", "1d", 0.5, 0.5, 0.29], ["S", "1b", 0, 0.5, 0.0497], ["S", "1c", 0.5, 0, 0.2542], ["Cl", "1b", 0, 0.5, 0.5149], ["Cl", "1c", 0.5, 0, 0.7615]], "relaxed_in": "r²SCAN+rVV10", "before_relaxation": {"source": "a calculated one from the Open Quantum Materials Database", "space_group": "Pmm2", "cell": {"a": 3.782, "b": 5.184, "c": 8.137}, "sites": [["Lu", "1a", 0, 0, 0], ["Sc", "1d", 0.5, 0.5, 0.2679], ["S", "1b", 0, 0.5, 0.0494], ["S", "1c", 0.5, 0, 0.2318], ["Cl", "1b", 0, 0.5, 0.4734], ["Cl", "1c", 0.5, 0, 0.7821]]}}, "notes_on_the_results": {"notes": ["DFT reaches this structure both by itself and after a learned potential has taken the relaxation's first steps. No distortion of lower symmetry was looked for, except any that an order of spins or orbitals brings, so the crystal may be unstable against one.", "Through its 4 S and 2 Cl, Lu shares edges with 2 Lu and 4 Sc, and corners with 2 Lu (Lu–S–Lu 164°). Through its 4 S and 2 Cl, Sc shares edges with 4 Lu and 2 Sc, and corners with 2 Sc (Sc–S–Sc 168°).", "The strongest bonds, judged by their lengths, form layers, and the shortest contact between those is Cl–Cl at 3.69 Å.", "The formation energy is relative to hcp Lu (ferromagnetic in r²SCAN+rVV10, unlike the real metal; the moments lower that metal by about 25 meV per Lu atom), hcp Sc (ferromagnetic in r²SCAN+rVV10, unlike the real metal; the moments lower that metal by about 40 meV per Sc atom), orthorhombic S₈ and Cl₂ molecules.", "No moments survive from a start with parallel spins.", "The band gap is indirect, from Γ to a point near k = (0.5, 0.05, 0). The least direct gap lies at Γ. Here k is in the reciprocal axes of the conventional cell."]}, "run_times": {"relaxation_and_ground_state": ["The learned potential PET-MAD, first guess at the structure, which DFT may not use (6 atoms): 10 s on 4 vCPUs (AMD EPYC).", "r²SCAN+rVV10 single point, 2 runs (6 atoms, spin-polarised): 17 s (72 k-points) and 17 s (60 k-points) on 4 vCPUs (Intel Xeon).", "r²SCAN+rVV10 relaxation, 3 runs (6 atoms): from 6 s (54 k-points, 4 steps) to 10 s (72 k-points, 7 steps) on 4 vCPUs (AMD EPYC), summing to 23 s.", "r²SCAN+rVV10 relaxation (6 atoms, 280 k-points, 3 steps): 10 s on 16 vCPUs (Intel Xeon).", "r²SCAN+rVV10 single point with band energies, 3 runs (6 atoms, 72 k-points): from 5 s (bands at 7 k-points) to 16 s (bands at 101 k-points) on 4 vCPUs, summing to 29 s.", "Together these used 9.1 vCPU-minutes."]}}